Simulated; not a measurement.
{"formula": "Zn2Ge2AsP3", "space_group": "C2", "property": "point defect", "of": {"defect": "Li on Zn's site"}, "method": {"name": "HSE06 supercell at one k-point, with the atoms held where r²SCAN left them after a search in PBEsol, and corrected for its size", "program": "VASP 6.6.1, with our DFT code for the band gap and the permittivities, and pydefect 0.10.1 for the correction", "known_error": "Only two deep acceptors' levels were checked, which were 0.06 and 0.13 eV deeper than measured."}, "notes": ["Charges from +1 to −1 were calculated, in a supercell of 48 atoms whose images lie 10.2 Å apart. There, at one mean-value k-point, away from Γ, VASP relaxed nine defect structures with PBEsol, and then, with r²SCAN, the best at each charge that the defect held. A relaxation stops, often at its first step in the second functional, once it is predicted to gain under 4 meV more in the first or 8 meV in the second, and that gain is counted. One that runs out of steps may have up to 50 meV left. The size correction (after Kumagai and Oba) uses a static permittivity of 12.6 to 13.0 by axis.", "Only the nearest neighbours are listed, so longer bonds may be left out.", "A shallow level's depth isn't the hybrid's own, since the model takes its mass and permittivity from the study in r²SCAN.", "The remaining notes are on the crystal's structure and ground state.", "The gap in r²SCAN is typically 20 to 30% too narrow, by our tests."], "caution": "Some of these results are doubtful; see the notes after them.", "structure": {"cell": {"a": 12.142, "b": 5.493, "c": 5.511, "beta": 116.76}, "sites": [["Zn", "4c", 0.1291, 0, 0.8699], ["Ge", "4c", 0.1263, 0.5134, 0.381], ["As", "2a", 0, 0.2564, 0], ["P", "2b", 0, 0.7553, 0.5], ["P", "4c", 0.2501, 0.2594, 0.7441]], "relaxed_in": "r²SCAN", "starting_structure": "a calculated one from the Open Quantum Materials Database"}, "values": {"host_band_gap_eV": 1.8, "stable_charges": [0, -1], "transition_levels": [{"charges": "0/-1", "above_valence_band_eV": 0.02, "below_conduction_band_eV": 1.77, "kind": "shallow acceptor"}]}, "ground_state": {"method": "r²SCAN", "program": "our DFT code", "energy_above_hull_meV_per_atom": 4, "magnetic_order": "none"}, "notes_on_the_results": {"notes": ["VASP then ran HSE06 on two of the defect's structures and on the perfect cell, with the atoms held. Those are the states that were stable in r²SCAN or might become so, and the hybrid hasn't tested any other charge. The valence-band top is the perfect cell's highest level, moved by r²SCAN's step from its k-point to the true top, and the gap of 1.8 eV is HSE06's by our DFT code.", "As the Fermi level rises through the gap, the defect's charge goes from 0 to −1. (0/−1) is shallow: no deeper state of its hole was found, and a hydrogen-like model with a calculated band mass of 0.28 free-electron masses binds it by roughly 0.023 eV. No positive state was found to be stable in the gap.", "Counting from the valence-band top, the study from r²SCAN's energies, in the same gap, has (0/−1) shallow, about 0.023 eV from the valence-band top by a hydrogen-like model.", "At a charge of −1, it has 3 P at 2.37 Å and 1 As at 2.43 Å, where Zn had 3 P at 2.36 Å and 1 As at 2.44 Å.", "In HSE06 some of the charge is in a band at a charge of 0, so that state is left out.", "These further numbers aren't settled. A state at a charge of 0 isn't counted, since some of the charge is in a band. If it is counted, then by HSE06's own states, at 0 and −1, (0/−1) lies 0.09 eV above the valence-band top. The energy of so spread a hole depends on the cell. At its one k-point, the perfect crystal's highest filled level lies 0.22 eV below the valence-band top, and the hole gains up to 0.13 eV by exchange with itself."]}, "run_times": {"this_property": ["Our DFT code, r²SCAN single point (8 atoms, 60 k-points): 5 s on 4 vCPUs (AMD EPYC 9R45).", "Our DFT code, HSE06 single point with band energies (8 atoms, 5×5×5 k-mesh, bands at 4 k-points): 97 s on 16 vCPUs (AMD EPYC).", "Our DFT code, r²SCAN single point with band energies (8 atoms, 128 k-points, bands at 4 k-points): 7 s on 4 vCPUs (AMD EPYC 9R45).", "Our DFT code, r²SCAN DFPT Γ-point phonons, permittivity and Born charges with their ground state (8 atoms, 96 k-points, 384-point k-mesh for the density and further k-points of its own for the field's response): 97 s on 16 vCPUs (AMD EPYC).", "pydefect, finite-size charge corrections, 9 runs: 2 to 3 s each on 4 vCPUs (AMD EPYC), summing to 20 s.", "Its runs, timed or not, include those on the perfect crystal, and the semilocal search for the defect's structures."]}}